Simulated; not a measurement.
{"formula": "TaMnNiPt", "space_group": "Pmmm", "property": "magnetic moments under pressure", "method": {"name": "r²SCAN, from cells of slightly less and more volume with the shape and atoms relaxed, at 0 K", "program": "dft", "known_error": "In our tests of r²SCAN on three strongly magnetic metals, the net moment's fall with pressure was within 12% of the measured one in two of them, but three times too small in YFe₂, and in 29 crystals whose d ln m/d ln V was 1 or more, another meta-GGA found no magnetic order in half, and typically differed by a factor of two in the rest."}, "notes": ["The values leave out spin–orbit coupling.", "The remaining notes are on the crystal's structure and ground state.", "r²SCAN can give a metal moments that are too large, or that the real one lacks, and can choose the wrong order."], "values": {"log_moment_slope_with_log_volume": 1.52, "hydrostatic_bulk_modulus_GPa": 211}, "structure": {"cell": {"a": 3.695, "b": 3.816, "c": 3.913}, "sites": [["Ta", "1a", 0, 0, 0], ["Mn", "1f", 0.5, 0.5, 0], ["Ni", "1d", 0.5, 0, 0.5], ["Pt", "1g", 0, 0.5, 0.5]], "relaxed_in": "r²SCAN", "starting_structure": "a calculated one from the Alexandria database"}, "ground_state": {"method": "r²SCAN", "program": "dft", "energy_above_hull_meV_per_atom": 93, "magnetic_order": "ferrimagnetic"}, "notes_on_the_results": {"notes": ["With 2% less and more volume (steps of 0.02 in ln V), and the shape and atoms relaxed, in the same magnetic order, the pressure changes by +4.45 and −4.01 GPa, which is a bulk modulus of 211 GPa. Each 1% of volume changes a by 0.42%, b by 0.35% and c by 0.23%.", "The integral of the spin density's size, which is 1.05 μB per atom, changes by −3.02% when squeezed and by +3.07% when stretched, so d ln m/d ln V is 1.52. The net moment changes by −0.005 and +0.005 μB per formula unit."]}, "run_times": {"this_property": ["r²SCAN relaxation in a fixed cell, 6 runs (4 atoms, 3,744 k-points, spin-polarised, 1 step): 10 to 31 s each on 16 vCPUs, summing to 2.2 min."]}}